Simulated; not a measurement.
{"formula": "YTaB4", "space_group": "P6/mmm", "property": "phonon-limited electrical resistivity", "method": {"name": "Harmonic phonons and their coupling to the electrons by linear response in r²SCAN, without spin–orbit coupling, and then the Boltzmann equation, whose result our own script scales to the converged plasma energy", "program": "dft", "known_error": "In our tests it gave 0.35 to 1.6 times the measured resistivities of 37 compounds, and typically 0.85 times."}, "notes": ["The mesh of phonons stands for a supercell 13 Å wide. The electrons' smearing of 0.4 eV, with which the phonons were calculated, can hide a weak charge-density wave. For the sums over the Fermi surface, the phonons and their coupling were interpolated onto a much denser mesh.", "The resistivity that is given without an axis is the inverse of the conductivity's mean over directions, the mean free path is a mean too, and the plasma energy a root mean square.", "The wire is a square one along the best of three directions at right angles, whose walls scatter every electron diffusely. Wires in other directions may differ: in our two tests on cubic metals, they gave up to 7% more in NiAl, and about twice as much in ReO₃.", "The mean free path isn't scaled to the converged plasma energy, and its convergence with the mesh for the Fermi surface wasn't checked. With an eighth of the points on the mesh for the Fermi surface, the resistivity comes out within 1%, and the wire's differs by under 1%. The full mesh's density of states is within 3% of the converged one. The phonons' own mesh wasn't refined.", "Spin–orbit coupling is left out, which may matter with Ta.", "In our tests on 20 superconductors, λ in r²SCAN was typically 1.5 times the value inferred from experiment."], "values": {"resistivity_300K_microohm_cm": 8.2, "resistivity_by_axis_300K_microohm_cm": {"a": 6.9, "c": 14}, "resistivity_rise_300K_percent_per_K": 0.5, "resistivity_77K_microohm_cm": 0.62, "resistivity_of_8nm_wire_along_best_of_three_axes_300K_microohm_cm": 22, "current_weighted_mean_free_path_300K_nm": 24, "drude_lifetime_300K_fs": 27, "electronic_thermal_conductivity_by_wiedemann_franz_300K_W_per_m_K": 89, "plasma_energy_eV": 4.7, "plasma_energy_by_axis_eV": {"a": 5.1, "c": 3.7}, "root_mean_square_fermi_speed_1e6_m_per_s": 0.78, "states_of_both_spins_at_fermi_level_per_eV_per_atom": 0.14, "electron_phonon_coupling_lambda": 0.21, "transport_electron_phonon_coupling": 0.21, "phonon_energy_below_which_half_of_the_transport_coupling_lies_meV": 53, "phonon_energy_below_which_half_of_the_resistivity_at_77K_lies_meV": 20}, "structure": {"cell": {"a": 3.139, "c": 7.26}, "sites": [["Y", "1a", 0, 0, 0], ["Ta", "1b", 0, 0, 0.5], ["B", "4h", "1/3", "2/3", 0.2728]], "relaxed_in": "r²SCAN", "starting_structure": "a calculated one from the Open Quantum Materials Database"}, "ground_state": {"method": "r²SCAN", "program": "dft", "energy_above_hull_meV_per_atom": 0, "magnetic_order": "none"}, "notes_on_the_results": {"notes": ["In μΩ cm, the resistivity is 1207 times the transport coupling, λ_tr, over the square of the plasma energy in eV, times 0.73 for how fully 300 K excites the phonons, and times 0.96 for the rest: the current favours the states that scatter least, and the bands change within kT of the Fermi level. The rise with temperature and the value at 77 K are by Ziman's formula, which at 77 K lay 10 to 80% above the full Boltzmann equation in our tests."]}, "run_times": {"this_property": ["r²SCAN single point, 2 runs (6 atoms): 4 s (256 k-points) and 4 s (1,792 k-points) on 4 vCPUs (Intel Xeon 6975P-C).", "r²SCAN relaxation (6 atoms, 720 k-points, 4 steps): 7 s on 4 vCPUs (Intel Xeon Platinum 8175M).", "r²SCAN DFPT electron–phonon coupling with its ground state, Boltzmann resistivity and Eliashberg equations (6 atoms, 864 k-points, 32-point q-mesh, 10,976-point fine k- and q-mesh): 15 min on 16 vCPUs (Intel Xeon).", "Together these used 3.9 vCPU-hours."]}}